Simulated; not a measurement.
{"formula": "SrIr4P3", "space_group": "P4/mmm", "property": "orbital make-up of the electronic states", "method": {"name": "r²SCAN, with Löwdin's projections of the states", "program": "our DFT code", "known_error": "In our tests on 61 crystals, our DFT code and VASP agreed within 0.05 eV on a centre and 1 point on a share nine times in ten, but another choice of orbitals often changes a share by 10 to 60% of itself, and typically moves a centre by 0.1 eV, or by 0.3 for an early metal's d and 0.7 for a metal's p."}, "notes": ["Our DFT code projects the states on free atoms' orbitals, made orthogonal by Löwdin's method, and our own script averages over energy, so counts and shares are approximate.", "A shell's centre is the mean energy of the middle 80% of its filled states, over all its element's atoms, and its marks are the means around their 10% and 90% points. Its count includes its share of the bonds, so a formally empty shell has one too.", "Energies are from the Fermi level, and states are counted down to −12 eV, or −17 for P 3p. A shell may have gaps between its marks, so its centre is a mean and needn't be a level. Weight in a distant band can pull a mark far out, and the centre too.", "Densities of states are of both spins, and are converged to about 5%, except beside narrow peaks and in dips. Those at the Fermi level are averaged over about 0.1 eV, so beside a steep edge they take in its tail.", "The rest of the states lies in shells that aren't named, such as most elements' outer s, or in no orbital, as between the atoms. Most metals' empty p shells aren't projected on, so their neighbours' counts and shares take in part of that weight.", "The empty d shell of Sr is projected on for the shares, and not for the counts.", "The d shell of Sr is wide enough to take in part of the neighbours' states, so its weight at the Fermi level can be too high.", "These states are calculated without spin–orbit coupling, which would split Ir 5d."], "values": {"filled_shells": {"Ir 5d": {"electrons_per_atom": 7.9, "centre_eV": -3.78, "lower_mark_eV": -6.7, "upper_mark_eV": -1.4}, "P 3p": {"electrons_per_atom": 3.6, "centre_eV": -5.63, "lower_mark_eV": -8.1, "upper_mark_eV": -1.6}}, "states_at_the_fermi_level_per_eV_per_atom": 0.32, "mean_states_per_eV_per_atom_in_ranges_from_the_fermi_level": {"−1.5 to 0 eV": 0.44, "−0.3 to 0 eV": 0.31, "0 to 0.3 eV": 0.35, "0 to 1.5 eV": 0.4}, "shares_at_the_fermi_level_percent": {"Ir 5d": 46, "P 3p": 27, "Sr 4d": 6, "the rest": 21}, "states_at_the_fermi_level_per_eV_per_atom_of_its_element": {"Sr 4d": 0.16, "Ir 5d": 0.29, "P 3p": 0.23}}, "structure": {"cell": {"a": 3.946, "c": 8.693}, "sites": [["Sr", "1a", 0, 0, 0], ["Ir", "4i", 0, 0.5, 0.3354], ["P", "1b", 0, 0, 0.5], ["P", "2h", 0.5, 0.5, 0.1943]], "relaxed_in": "r²SCAN", "starting_structure": "a calculated one from the Alexandria database"}, "ground_state": {"method": "r²SCAN", "program": "our DFT code", "energy_above_hull_meV_per_atom": 60, "magnetic_order": "none"}, "notes_on_the_results": {"notes": ["Within 1.5 eV of the Fermi level the density of states, per eV and atom and averaged over about 0.1 eV, is highest (1.07) at the upper end of that range. Within 1.5 eV of the Fermi level it is lowest (0.23) at +0.65 eV."]}, "run_times": {"this_property": ["Our DFT code, r²SCAN single point with density of states, 2 runs (8 atoms, 324 k-points, 2,312-point k-mesh for the density of states): 12 s each on 16 vCPUs (AMD EPYC).", "Of these, the runs added for the analysis of the shells (methods run: r²SCAN) used 3.2 vCPU-minutes.", "Of these, the runs added for the analysis of the Fermi level (methods run: r²SCAN) used 3.2 vCPU-minutes.", "A calculation may also rest on runs that weren't added for it."]}}